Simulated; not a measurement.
{"formula": "BaRuIrO6", "space_group": "P312", "property": "Mössbauer parameters", "of": {"nucleus": "193Ir"}, "method": {"name": "r²SCAN", "program": "dft", "known_error": "These runs use the DFT code's usual PAW data, as the ground state did."}, "notes": ["The hyperfine field rests on the calculated magnetic order, leaves out its orbital and dipolar parts, which can be as large, and isn't given as a value. It has hardly been tested at this nucleus, and may be several times off.", "Spin–orbit coupling is left out, which can move the gradients at and beside Ir. In our tests it moved some heavy elements' by next to nothing, and Bi's in Bi₂Se₃ by over half.", "The gradients are those of the magnetic state, whose order, uneven filling of the orbitals or slight distortion can give a site a gradient or an asymmetry that the structure's symmetry forbids.", "The gradient at Ir depends on how its open d shell is filled, which spin–orbit coupling, left out here, can change. In our tests on four salts of Fe with nearly degenerate d orbitals, the splittings were mostly 1.6 to 3 times too large.", "The remaining notes are on the crystal's structure and ground state.", "The magnetic orders were compared without spin–orbit coupling, which is strong on Ru and Ir, and can change which is lowest.", "r²SCAN can choose the wrong magnetic order, or give one to a crystal that really has none."], "caution": "The crystal's structure or ground state is in some doubt; see the notes after the results.", "values": {"sites": {"Ir": {"isomer_shift_mm_per_s": -0.07, "quadrupole_splitting_mm_per_s": -3.58, "Vzz_1e21_V_per_m2": -23.2, "asymmetry": 0, "Vzz_axis": "along c", "contact_hyperfine_field_T": null}}}, "structure": {"cell": {"a": 5.289, "c": 5.586}, "sites": [["Ba", "1a", 0, 0, 0], ["Ru", "1d", "1/3", "2/3", 0.5], ["Ir", "1f", "2/3", "1/3", 0.5], ["O", "6l", 0.0018, 0.3897, 0.6896]], "relaxed_in": "r²SCAN", "starting_structure": "a calculated one from the Alexandria database"}, "ground_state": {"method": "r²SCAN", "program": "dft", "energy_above_hull_meV_per_atom": 14, "magnetic_order": "antiferromagnetic"}, "notes_on_the_results": {"notes": ["The parameters are for atoms at rest. Velocities are for the γ ray of 73 keV. The splitting has the sign of eQVzz, for the ground level's tabulated quadrupole moment Q of +751 mb (Stone, IAEA, INDC(NDS)-0833, 2021).", "At Ir the calculation gives a contact hyperfine field of size 83.2 T.", "By Löwdin's projections in the DFT code, Ir's d orbitals hold 6.79 electrons, and dxy + dx²−y² − (dxz + dyz)/2 − dz² is −0.33, with z along the axis of Vzz. These counts move charge from anions to cations, so they compare only between sites with like neighbours, and to about 0.03 electron. A positive imbalance makes Vzz more positive, but uneven p orbitals, which aren't counted, often outweigh it.", "The isomer shift is against Ir metal, from the density at the nucleus by a straight line that is fitted to the measured shifts of 7 sites. So few sites make the known error itself unsure, and five of them are complex ions, which we calculated in salts of our own choice.", "The remaining notes are on the crystal's structure and ground state.", "Without a U, the gap in r²SCAN of a compound with moments on an open d shell can be several times too narrow.", "We don't give the band gap with spin–orbit coupling, which is in doubt."]}, "run_times": {"this_property": ["r²SCAN single point with electric field gradients (18 atoms, 196 k-points, spin-polarised): 35 s on 4 vCPUs (Intel Xeon).", "r²SCAN single point (18 atoms, 196 k-points, spin-polarised): 26 s on 16 vCPUs (AMD EPYC).", "Together these used 9.3 vCPU-minutes."]}}